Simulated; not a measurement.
{"formula": "V6Ni16Si7", "space_group": "Fm-3m", "property": "surface energy and work function", "of": {"face": "(1 1 1)", "terminations": ["3 V, with 3 Ni at 0.19 Å beneath it as cut", "3 Ni, with Ni2Si4 at 0.74 Å beneath it as cut"]}, "method": {"name": "r²SCAN on a slab", "program": "dft", "known_error": "In our r²SCAN tests on four faces of Fe and Ni, work functions were 0.25 to 1.0 eV too low, and Fe's mean surface energy matched measurement; other magnets' are untested."}, "notes": ["The slab was started in the crystal's magnetic order, and no other was tried at the face.", "The surface stress is rough: in our test on one face of a metal, it went from 0.8 to 1.9 N/m with the mesh and the thickness.", "The moments are sizes, for each element's outermost atoms, however deep those lie. Each is within a sphere whose radius is about 0.4 of its atom's shortest bond, so a change in that bond at the face changes the value by that alone.", "The cut breaks 22.9 Ni–Ni (2.50 to 2.58 Å), 22.9 V–Ni (2.63 to 2.75 Å), 13.4 Ni–Si (2.23 to 2.44 Å) and 11.5 V–Si (2.81 Å) bonds per nm², for the two new faces together.", "The slab's two sides differ, so its energy and stress are their means, and any pair of numbers is in the order of the terminations.", "The slab is bare and stoichiometric. A learned potential (PET-OMat) chose its cut and starting positions, from which r²SCAN relaxed it, with its middle held. A reconstruction may have been missed, and no other thickness was tried.", "The remaining notes are on the crystal's structure and ground state.", "r²SCAN can give a metal moments that are too large, or that the real one lacks, and can choose the wrong order."], "caution": "The crystal's structure or ground state is in some doubt; see the notes after the results.", "values": {"mean_surface_energy_J_per_m2": 2.27, "work_function_eV": [4.46, 4.7], "mean_tensile_surface_stress_averaged_over_directions_N_per_m": 1.2, "outer_atoms_move_out_from_slab_middle_A": [{"V": {"least": -0.5, "greatest": -0.34}}, {"Ni": -0.26}], "moment_within_spheres_of_topmost_atoms_μB": [{"V": 1.73}, {"V": 1.4}], "their_moment_within_spheres_in_the_crystal_μB": [{"V": 1.68}, {"V": 1.68}]}, "structure": {"cell": {"a": 10.997}, "sites": [["V", "24e", 0.303, 0, 0], ["Ni", "32f", 0.117, 0.117, 0.117], ["Ni", "32f", 0.3324, 0.3324, 0.3324], ["Si", "4a", 0, 0, 0], ["Si", "24d", 0, 0.25, 0.25]], "relaxed_in": "r²SCAN", "starting_structure": "a calculated one from the Materials Project", "slab": {"atoms": 58, "thickness_A": 12.7, "surface_cell": {"a": 7.77, "b": 7.77, "gamma": 60.0}}}, "ground_state": {"method": "r²SCAN", "program": "dft", "energy_above_hull_meV_per_atom": 0, "magnetic_order": "ferrimagnetic"}, "notes_on_the_results": {"notes": ["The remaining notes are on the crystal's structure and ground state.", "A non-collinear magnetic order, of which none was calculated, is likely to be lower.", "In its magnetic order, a distortion shifts atoms by up to 0.02 Å, which is averaged out in the structure that is given."]}, "run_times": {"this_property": ["The learned potential PET-OMat, first guess at the structure, which DFT may not use (29 atoms): 15 s on 4 vCPUs (AMD EPYC).", "The learned potential PET-OMat, screening and relaxations of candidate slabs, 3 runs (at most 96 atoms): from 58 s (1 face) to 73 s (3 faces) on 16 vCPUs (Intel Xeon), summing to 3.2 min.", "r²SCAN relaxation in a fixed cell, 4 runs (spin-polarised, cell with vacuum): from 3.4 min (58 atoms, 25 k-points, 5 steps) to 13 min (87 atoms, 20 k-points, 8 steps) on 16 vCPUs (AMD EPYC), summing to 27 min.", "r²SCAN single point, 7 runs (spin-polarised): from 2.0 min (29 atoms, 588 k-points) to 4.4 min (58 atoms, 49 k-points, cell with vacuum) on 16 vCPUs (AMD EPYC), summing to 22 min.", "Together these used 14 vCPU-hours.", "These runs were for 4 cuts of its faces together."]}}